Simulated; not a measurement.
{"formula": "InN", "space_group": "Fm-3m", "property": "lattice thermal conductivity", "of": {"temperature_K": 300}, "method": {"name": "the phonons' Boltzmann equation with three-phonon, four-phonon and isotope scattering, and wave-like tunnelling between branches, on forces from r²SCAN", "program": "The DFT code, phono3py 4.13 and FourPhonon 1.3, with our own scripts for the force constants", "known_error": "In our test of r²SCAN near 300 K on 7 crystals with such strongly damped phonons, it was typically a factor of 1.4 from the measured value, and mostly too low."}, "notes": ["The conductivity is a mean over directions, for the perfect lattice as it is at 0 K, whether or not that survives to this temperature.", "The force constants were fitted to the forces in 72 randomly displaced supercells, with Born charges found by perturbation theory with r²SCAN.", "The strongest bonds set the cubic forces' share, which says little of a loosely held atom.", "The carriers' medians are weighted by the heat that each mode carries, and that of the free path needn't be the product of the other two. These medians follow whichever modes still carry the heat, so more scattering can raise them.", "Branches are counted from the lowest at each wavevector.", "The phonons' mesh has 9,261 wavevectors, and a listed mode's share of the heat is that of all its equivalent wavevectors together. The modes nearest Γ also stand for the longer waves that the mesh misses, so their shares, and those of the lowest frequencies, depend on the mesh.", "Tunnelling between branches is in the conductivity, and is left out of the shares of the heat and of the medians.", "The grains' walls are taken to scatter every phonon.", "Wavevectors q are in the reciprocal axes of the conventional cell.", "The remaining notes are on the crystal's structure and ground state.", "A real form can lie above another if it is made at high pressure or temperature. DFT can also misrank two forms, as r²SCAN puts rutile above anatase, and hcp Co above bcc."], "caution": "Some of these results are doubtful; see the notes after them.", "values": {"conductivity_W_per_m_K": 15, "isotopically_pure_conductivity_W_per_m_K": 15, "conductivity_in_100_nm_grains_W_per_m_K": 8.0, "frequency_below_which_heat_is_carried_in_100_nm_grains_cm-1": {"50%": 125, "90%": 335}, "percent_of_heat_by_the_lowest_three_branches_in_100_nm_grains": 84, "lattice_thermal_diffusivity_mm2_per_s": 5.3, "isochoric_heat_capacity_MJ_per_m3_K": 2.76, "heat_carriers": {"median_free_path_nm": 57, "median_speed_km_per_s": 3.7, "median_lifetime_ps": 14, "percent_of_heat_capacity_that_carries_half_the_heat": 0.73}, "frequency_below_which_heat_is_carried_cm-1": {"50%": 73, "90%": 214}, "percent_of_heat_by_frequency_cm-1": {"0 to 50": 35, "50 to 100": 26, "100 to 150": 19, "150 to 200": 9, "200 to 250": 3, "250 to 300": 1, "300 to 350": 4, "over 350": 4}, "percent_of_heat_by_branch": {"1": 16, "2": 39, "3": 37, "4": 4, "5": 5, "6": 1}, "modes_that_carry_the_most_heat": [{"branch": 3, "at": "q = (1/21, 1/21, 1/21)", "equivalent_wavevectors": 8, "frequency_cm-1": 39, "speed_km_per_s": 6.5, "lifetime_ps": 150, "percent_of_heat": 11.2}, {"branch": 2, "at": "q = (2/21, 2/21, 0)", "equivalent_wavevectors": 12, "frequency_cm-1": 37, "speed_km_per_s": 3.7, "lifetime_ps": 230, "percent_of_heat": 6.8}, {"branch": 1, "at": "q = (2/21, 0, 0)", "equivalent_wavevectors": 6, "frequency_cm-1": 26, "speed_km_per_s": 3.8, "lifetime_ps": 310, "percent_of_heat": 5.6}, {"branch": 2, "at": "q = (2/21, 0, 0)", "equivalent_wavevectors": 6, "frequency_cm-1": 26, "speed_km_per_s": 3.8, "lifetime_ps": 310, "percent_of_heat": 5.6}, {"branch": 2, "at": "q = (4/21, 2/21, 0)", "equivalent_wavevectors": 24, "frequency_cm-1": 57, "speed_km_per_s": 3.3, "lifetime_ps": 64, "percent_of_heat": 2.5}, {"branch": 2, "at": "q = (1/7, 1/21, 1/21)", "equivalent_wavevectors": 24, "frequency_cm-1": 41, "speed_km_per_s": 3.4, "lifetime_ps": 47, "percent_of_heat": 2.1}, {"branch": 3, "at": "q = (1/7, 1/21, 1/21)", "equivalent_wavevectors": 24, "frequency_cm-1": 70, "speed_km_per_s": 6.0, "lifetime_ps": 14, "percent_of_heat": 1.9}, {"branch": 3, "at": "q = (2/21, 2/21, 0)", "equivalent_wavevectors": 12, "frequency_cm-1": 61, "speed_km_per_s": 6.1, "lifetime_ps": 23, "percent_of_heat": 1.8}], "heat_capacity_weighted_anharmonic_linewidth_percent_of_frequency": 4.6, "cubic_forces_at_classical_thermal_displacements_percent_of_harmonic": 16, "four_phonon_percent_of_heat_carrying_phonons_scattering": 9, "tunnelling_percent_of_conductivity": 2}, "measured": ["Measured on InN (P63mc): thermal conductivity 120 W/(m K) (295 K).", "Measured on InN (P63mc): thermal conductivity 1.2 W/(cm K)."], "structure": {"cell": {"a": 4.655}, "sites": [["In", "4a", 0, 0, 0], ["N", "4b", 0.5, 0.5, 0.5]], "relaxed_in": "r²SCAN", "starting_structure": "a calculated one from the Materials Project"}, "ground_state": {"method": "r²SCAN", "program": "dft", "energy_above_hull_meV_per_atom": 169, "magnetic_order": "none"}, "notes_on_the_results": {"notes": ["The conductivity would be 11% higher without four-phonon scattering, and 1% lower in the relaxation-time approximation.", "Our own correction for the longest sound waves, which phono3py's mesh samples poorly, gives 12% of the conductivity.", "Tunnelling isn't calculated again for the mean values without four-phonon scattering, with one isotope of each element and in grains, but is held at 0.28 W/(m K).", "By the fitted force constants, the lowest optical mode at Γ is 283 cm⁻¹, with 89% of its kinetic energy on N and 11% on In; and the lowest mode of the waves that double the cell, at L, is 122 cm⁻¹, moving the atoms mostly across the wavevector, with 100% of its kinetic energy on In.", "At 300 K its phonons are strongly damped. Heat then also shifts their frequencies, which is left out, and can change the value by a third or more.", "A separate calculation of its harmonic spectrum, by frozen waves, found no imaginary mode at its own wavevectors.", "The remaining notes are on the crystal's structure and ground state.", "The crystal lies 169 meV per atom above another structure of this formula, a measured one (COD 1010169) in space group P6_3mc.", "In r²SCAN, a gap as narrow as this crystal's is often half the real one, or less."]}, "run_times": {"this_property": ["Drawing of randomly displaced supercells: 1 s on 4 vCPUs (AMD EPYC).", "r²SCAN single point, 30 runs: from 11 s (18 atoms, 72 k-points) to 81 s (22 atoms, 75 k-points) on 4 vCPUs, summing to 16 min.", "r²SCAN single point, 42 runs: from 6 s (18 atoms, 90 k-points) to 22 s (32 atoms, 72 k-points) on 16 vCPUs, summing to 8.2 min.", "r²SCAN single point, 4 runs (30 atoms): from 3 s to 3 s (both of those: 108 k-points) on one H100 GPU, summing to 13 s.", "r²SCAN DFPT permittivity and Born charges with their ground state (2 atoms, 10×10×10 k-mesh, 13×13×13 k-mesh for the density and further k-points of its own for the field's response): 11 s on 4 vCPUs (AMD EPYC).", "phono3py and FourPhonon, phonon Boltzmann transport with three-phonon scattering and randomly sampled four-phonon processes, after a fit of force constants to given forces (2 atoms, 9,261 three-phonon q-points): 1.7 min on 16 vCPUs (AMD EPYC).", "Together these used 3.8 vCPU-hours and 13 s of an H100."]}}